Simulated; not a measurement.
{"material": "ErPt₂ on ZnO(10-10)", "family": "contacts to zinc oxide and gallium oxide", "design": {"semiconductor": "ZnO", "face": "(10-10)", "contact": "ErPt2"}, "name": "ErPt₂ on ZnO(10-10)", "semiconductor": "ZnO", "semiconductor_face": "(10-10)", "contact": "ErPt2", "contact_structure": "relaxed from COD 1524291", "contact_space_group": "Fd-3m", "spin": "none, so any magnetic order is left out", "terminating_element": null, "segregated_element": null, "method": "Periodic cells of alternating semiconductor and contact, each with two interfaces and its own orientation of the contact, which takes the strain. The learned potential PET-MAD chose each cell's endings and arrangement. Our DFT code then relaxed all but the semiconductor's middle in r²SCAN (PAW, 480 eV). That build's own runs of the bulk crystals set its energies and levels against tables of the crystals' lattices, energies of formation and HSE06 band edges. A barrier joins r²SCAN's Fermi level to the bulk's HSE06 band edges through the electrostatic potential in that middle, with spin–orbit coupling in the valence edge. It and the interface energy are means of the cell's two interfaces. The interface energy is against the bulk semiconductor and the strained contact, whose strain energy is the learned potential's, at the chemical potentials given, which are in the middle of any range that is left free, and against the pure element for any added atoms. That with no reservoir has each cell at the potentials that favour it least, of those that the two crystals allow. A relaxation has settled once its forces are under 0.12 eV/Å and the next step promises under 0.03 eV, or once they are under 0.35 eV/Å and two steps have gained under 0.03 eV.", "check_against_measurements": {"summary": "This method failed its comparison with measurements on such contacts. Against published electron barriers of 28 contacts on ZnO and β-Ga₂O₃, it was 0.57 eV off (root mean square), and 0.28 eV too low on average. The difference between two contacts was 0.75 eV off, which is worse than the 0.25 eV of predicting none, as it makes barriers vary with the metal far more than measured ones do. Compounds and interface energies are unchecked. That comparison came before the search was made to favour stoichiometric faces, and a rerun of most of its cases was still worse than predicting none. The calculated gaps of ZnO and β-Ga₂O₃ are only 2.50 and 4.19 eV, against a measured 3.35 (as quoted in Allen's thesis, University of Canterbury, 2008) and 4.88 (as quoted by Mock et al., Physical Review B 96, 245205, 2017), so hole barriers are probably too low. So these values are this method's, and aren't known to be a real contact's.", "properties": {}}, "notes": ["the 4f electrons of Er are held in the core, as for a trivalent atom", "every interface is clean and at 0 K; the search lets the outer 3 to 4 Å of each crystal mix, which for a reactive metal can take up most or all of the contact, as that may be only 11 Å thick", "the search is short and can miss the lowest arrangement, and the barriers have no image lowering or band bending", "the k-mesh is shifted to leave out the zone's centre, so states at a band's very edge aren't sampled; a negative barrier means that the Fermi level lies in the band, and its size is rough", "VASP supplied the band edges' small steps from the k-mesh to the true extrema, and the spin–orbit shift", "the learned potential was given Y in place of Er", "in choosing the cells, any more or less O than a stoichiometric face has was priced at whichever end of the semiconductor's range of chemical potentials favours it least"], "caution": "Some of these results are doubtful; see the notes after them.", "electron_barrier_eV": -0.26, "hole_barrier_eV": 2.76, "hse06_band_gap_eV": 2.5, "interface_energy_J_per_m2": -1.05, "interface_energy_with_no_reservoir_J_per_m2": 0.45, "values_are": "means over the cells", "cells_without_a_result": 0, "barrier_standard_error_eV": 0.27, "barrier_standard_error_is": "from the 0.27 eV by which such a contact's cells usually scatter", "chemical_potentials_against_the_elements_eV": {"Zn": -1.64, "O": -1.64, "Er": -1.78, "Pt": -0.89}, "cells": [{"contact_face": "(111)", "contact_strains_percent": [4.4, -2.7], "area_angstrom2": 50.8, "formula": "Er16O48Pt25Zn46", "electron_barrier_eV": -0.26, "hole_barrier_eV": 2.76, "interface_energy_J_per_m2": -1.05, "rough_electron_barriers_at_the_semiconductors_upper_and_lower_faces_from_the_field_in_its_middle_eV": [-0.44, -0.08], "k_mesh": [6, 4, 1], "largest_force_eV_per_angstrom": 0.053, "relaxation_settled": true, "thickest_mixed_layer_angstrom": 2.8, "contact_atoms": 41, "contact_atoms_over_3.6_angstrom_from_the_semiconductors": 18, "structure_from_the_learned_potential": {"lattice_angstrom": [[0.0, 5.226, 0.0], [-9.716, 0.0, 0.0], [4.315, -1.164, 37.852]], "species": ["Pt", "Pt", "Pt", "Pt", "Pt", "Pt", "Zn", "Er", "Pt", "Er", "Pt", "O", "Er", "Er", "Zn", "O", "O", "Zn", "O", "Zn", "O", "Zn", "O", "O", "O", "Zn", "Zn", "O", "Zn", "O", "O", "Zn", "Zn", "Zn", "O", "Zn", "O", "Zn", "O", "Zn", "O", "Zn", "O", "Zn", "O", "Zn", "O", "Zn", "O", "Zn", "O", "Zn", "O", "Zn", "O", "Zn", "O", "Zn", "O", "Zn", "O", "Zn", "O", "Zn", "O", "Zn", "O", "Zn", "O", "Zn", "O", "Zn", "O", "Zn", "O", "Zn", "O", "Zn", "O", "Zn", "O", "Zn", "O", "Zn", "Zn", "Zn", "O", "O", "O", "O", "Zn", "Zn", "O", "Zn", "O", "Zn", "O", "Zn", "O", "O", "Zn", "O", "O", "Zn", "Er", "O", "Er", "Er", "Zn", "Pt", "Pt", "Pt", "Er", "Pt", "Pt", "Pt", "Pt", "Er", "Er", "Pt", "Pt", "Er", "Er", "Pt", "Pt", "Pt", "Pt", "Pt", "Pt", "Er", "Er", "Pt", "Pt", "Er", "Er"], "cartesian_positions_angstrom": [[-0.926, 1.09, -14.975], [-0.917, 3.697, -14.795], [-5.949, 1.505, -14.328], [-8.202, 5.065, -14.491], [-3.381, 2.386, -14.443], [-5.469, 4.148, -14.23], [-3.045, 4.967, -13.277], [-7.763, 2.921, -12.531], [-0.485, 5.05, -12.617], [-1.601, 2.487, -12.069], [-4.72, 2.876, -11.876], [-9.284, 1.601, -11.776], [-4.804, 0.257, -10.818], [-8.377, 0.202, -10.312], [-1.674, 5.082, -10.294], [-8.012, 3.257, -10.226], [-1.656, 3.12, -9.992], [-6.178, 2.746, -9.546], [-6.431, 0.659, -9.438], [-3.477, 2.635, -9.441], [-3.27, 0.537, -9.371], [-9.698, 2.654, -9.161], [-0.241, 0.661, -9.048], [-6.433, 3.23, -7.62], [-3.284, 3.2, -7.546], [-6.446, 5.212, -7.505], [-3.251, 5.184, -7.469], [-9.691, 3.253, -7.333], [-0.044, 5.212, -7.216], [-8.04, 0.627, -6.55], [-4.868, 0.615, -6.56], [-1.683, 2.601, -6.539], [-8.0, 2.614, -6.542], [-4.872, 2.596, -6.552], [-1.708, 0.628, -6.47], [-4.857, 0.004, -4.664], [-4.862, 3.244, -4.704], [-1.63, -0.016, -4.608], [-1.624, 3.239, -4.68], [-8.087, 0.002, -4.645], [-8.084, 3.249, -4.689], [-6.478, 2.62, -3.74], [-6.478, 0.64, -3.74], [-3.239, 2.62, -3.74], [-3.239, 0.64, -3.74], [0.0, 2.62, -3.74], [0.0, 0.64, -3.74], [-3.239, 0.008, -1.87], [-3.239, 3.253, -1.87], [0.0, 0.008, -1.87], [0.0, 3.253, -1.87], [-6.478, 0.008, -1.87], [-6.478, 3.253, -1.87], [-4.858, 2.62, -0.935], [-4.858, 0.64, -0.935], [-1.619, 2.62, -0.935], [-1.619, 0.64, -0.935], [-8.097, 2.62, -0.935], [-8.097, 0.64, -0.935], [-1.619, 0.008, 0.935], [-1.619, 3.253, 0.935], [-8.097, 0.008, 0.935], [-8.097, 3.253, 0.935], [-4.858, 0.008, 0.935], [-4.858, 3.253, 0.935], [-3.239, 2.62, 1.87], [-3.239, 0.64, 1.87], [0.0, 2.62, 1.87], [0.0, 0.64, 1.87], [-6.478, 2.62, 1.87], [-6.478, 0.64, 1.87], [0.0, 0.008, 3.74], [0.0, 3.253, 3.74], [-6.478, 0.008, 3.74], [-6.478, 3.253, 3.74], [-3.239, 0.008, 3.74], [-3.239, 3.253, 3.74], [-1.622, 2.614, 4.651], [-1.628, 0.631, 4.699], [-8.094, 2.612, 4.622], [-8.094, 0.639, 4.671], [-4.859, 2.614, 4.649], [-4.855, 0.63, 4.705], [-8.064, 5.224, 6.508], [-1.672, 5.204, 6.539], [-4.837, 5.207, 6.546], [-8.068, 3.251, 6.496], [-4.849, 3.226, 6.545], [-1.638, 3.219, 6.561], [-0.01, 0.62, 7.401], [-9.678, 2.595, 7.365], [-6.486, 2.609, 7.436], [-6.452, 0.626, 7.5], [-3.256, 2.57, 7.458], [-3.255, 0.581, 7.61], [0.035, 5.186, 9.202], [-9.552, 3.215, 9.247], [-6.476, 5.227, 9.332], [-6.528, 3.248, 9.308], [-3.293, 3.165, 9.37], [-3.296, 5.181, 9.482], [-8.129, 0.612, 10.18], [-1.552, 0.406, 10.35], [-8.089, 2.654, 10.508], [-1.472, 2.599, 10.496], [-4.915, 0.412, 10.655], [-4.999, 2.661, 10.702], [-8.235, 0.151, 12.293], [-1.53, -0.022, 12.499], [-6.944, 2.705, 12.834], [-2.992, 3.193, 12.802], [-0.094, 2.801, 12.948], [-4.782, 0.167, 13.146], [-4.939, 2.75, 14.675], [0.044, 0.452, 14.669], [-2.472, 1.28, 14.556], [-7.173, 4.379, 14.884], [-7.384, 1.664, 15.985], [-2.194, 3.906, 15.543], [-3.889, 1.421, 16.799], [-9.199, 3.932, 16.61], [-5.411, 4.116, 17.194], [-0.891, 1.336, 17.364], [-3.164, 2.564, 19.22], [-8.196, 5.424, 18.702], [-3.229, 5.175, 19.02], [-7.941, 2.831, 18.747], [-5.643, 1.354, 18.885], [-0.765, 3.915, 19.002], [-5.606, 3.92, 20.452], [-0.784, 1.364, 20.71], [-2.164, 4.03, 21.304], [-7.462, 1.39, 20.954], [-3.911, 1.325, 21.85], [-8.769, 3.957, 21.662]]}, "structure_relaxed_in_r2scan": {"lattice_angstrom": [[0.0, 5.226, 0.0], [-9.716, 0.0, 0.0], [4.351, -1.149, 37.632]], "species": ["Pt", "Pt", "Pt", "Pt", "Pt", "Pt", "Zn", "Er", "Pt", "Er", "Pt", "O", "Er", "Er", "Zn", "O", "O", "Zn", "O", "Zn", "O", "Zn", "O", "O", "O", "Zn", "Zn", "O", "Zn", "O", "O", "Zn", "Zn", "Zn", "O", "Zn", "O", "Zn", "O", "Zn", "O", "Zn", "O", "Zn", "O", "Zn", "O", "Zn", "O", "Zn", "O", "Zn", "O", "Zn", "O", "Zn", "O", "Zn", "O", "Zn", "O", "Zn", "O", "Zn", "O", "Zn", "O", "Zn", "O", "Zn", "O", "Zn", "O", "Zn", "O", "Zn", "O", "Zn", "O", "Zn", "O", "Zn", "O", "Zn", "Zn", "Zn", "O", "O", "O", "O", "Zn", "Zn", "O", "Zn", "O", "Zn", "O", "Zn", "O", "O", "Zn", "O", "O", "Zn", "Er", "O", "Er", "Er", "Zn", "Pt", "Pt", "Pt", "Er", "Pt", "Pt", "Pt", "Pt", "Er", "Er", "Pt", "Pt", "Er", "Er", "Pt", "Pt", "Pt", "Pt", "Pt", "Pt", "Er", "Er", "Pt", "Pt", "Er", "Er"], "cartesian_positions_angstrom": [[-0.979, 1.054, -14.912], [-0.92, 3.66, -14.801], [-6.008, 1.514, -14.177], [-8.245, 5.02, -14.441], [-3.41, 2.364, -14.317], [-5.508, 4.16, -14.157], [-3.05, 5.001, -13.228], [-7.759, 2.991, -12.465], [-0.508, 5.004, -12.564], [-1.568, 2.483, -12.051], [-4.736, 2.895, -11.832], [-9.262, 1.674, -11.804], [-4.807, 0.298, -10.808], [-8.369, 0.267, -10.378], [-1.674, 5.092, -10.304], [-8.012, 3.328, -10.199], [-1.654, 3.116, -9.993], [-6.164, 2.792, -9.574], [-6.437, 0.672, -9.458], [-3.484, 2.655, -9.466], [-3.285, 0.531, -9.37], [-9.673, 2.697, -9.19], [-0.177, 0.692, -9.071], [-6.427, 3.245, -7.622], [-3.281, 3.205, -7.548], [-6.445, 5.231, -7.549], [-3.251, 5.19, -7.484], [-9.69, 3.264, -7.336], [-0.028, 5.226, -7.253], [-8.027, 0.64, -6.547], [-4.87, 0.624, -6.564], [-1.676, 2.605, -6.562], [-7.997, 2.625, -6.562], [-4.872, 2.607, -6.563], [-1.698, 0.63, -6.481], [-4.859, 0.008, -4.682], [-4.861, 3.246, -4.696], [-1.63, -0.015, -4.627], [-1.626, 3.238, -4.68], [-8.085, 0.004, -4.663], [-8.083, 3.249, -4.686], [-6.478, 2.62, -3.74], [-6.478, 0.64, -3.74], [-3.239, 2.62, -3.74], [-3.239, 0.64, -3.74], [0.0, 2.62, -3.74], [0.0, 0.64, -3.74], [-3.239, 0.008, -1.87], [-3.239, 3.253, -1.87], [0.0, 0.008, -1.87], [0.0, 3.253, -1.87], [-6.478, 0.008, -1.87], [-6.478, 3.253, -1.87], [-4.858, 2.62, -0.935], [-4.858, 0.64, -0.935], [-1.619, 2.62, -0.935], [-1.619, 0.64, -0.935], [-8.097, 2.62, -0.935], [-8.097, 0.64, -0.935], [-1.619, 0.008, 0.935], [-1.619, 3.253, 0.935], [-8.097, 0.008, 0.935], [-8.097, 3.253, 0.935], [-4.858, 0.008, 0.935], [-4.858, 3.253, 0.935], [-3.239, 2.62, 1.87], [-3.239, 0.64, 1.87], [0.0, 2.62, 1.87], [0.0, 0.64, 1.87], [-6.478, 2.62, 1.87], [-6.478, 0.64, 1.87], [0.0, 0.008, 3.74], [0.0, 3.253, 3.74], [-6.478, 0.008, 3.74], [-6.478, 3.253, 3.74], [-3.239, 0.008, 3.74], [-3.239, 3.253, 3.74], [-1.623, 2.614, 4.668], [-1.628, 0.63, 4.702], [-8.093, 2.612, 4.64], [-8.092, 0.636, 4.677], [-4.859, 2.615, 4.667], [-4.855, 0.629, 4.706], [-8.062, 5.218, 6.528], [-1.672, 5.202, 6.558], [-4.843, 5.206, 6.561], [-8.067, 3.243, 6.509], [-4.855, 3.224, 6.556], [-1.646, 3.216, 6.57], [-0.007, 0.611, 7.415], [-9.681, 2.584, 7.388], [-6.487, 2.604, 7.478], [-6.452, 0.619, 7.528], [-3.263, 2.569, 7.491], [-3.262, 0.58, 7.618], [0.04, 5.181, 9.236], [-9.579, 3.211, 9.256], [-6.477, 5.216, 9.376], [-6.511, 3.24, 9.344], [-3.308, 3.162, 9.4], [-3.302, 5.17, 9.497], [-8.126, 0.619, 10.205], [-1.57, 0.444, 10.321], [-8.116, 2.677, 10.553], [-1.482, 2.594, 10.496], [-4.901, 0.446, 10.672], [-4.996, 2.65, 10.729], [-8.215, 0.193, 12.314], [-1.51, -0.034, 12.478], [-6.937, 2.75, 12.817], [-2.979, 3.173, 12.774], [-0.046, 2.881, 12.872], [-4.774, 0.156, 13.141], [-4.945, 2.788, 14.635], [0.05, 0.532, 14.629], [-2.516, 1.223, 14.515], [-7.154, 4.464, 14.865], [-7.392, 1.73, 15.958], [-2.146, 3.866, 15.455], [-3.861, 1.506, 16.758], [-9.244, 3.924, 16.506], [-5.374, 4.165, 17.125], [-0.915, 1.307, 17.338], [-3.158, 2.53, 19.214], [-8.215, 5.434, 18.556], [-3.245, 5.14, 18.907], [-7.924, 2.838, 18.619], [-5.648, 1.346, 18.812], [-0.754, 3.884, 18.917], [-5.58, 3.897, 20.342], [-0.8, 1.371, 20.686], [-2.132, 4.105, 21.197], [-7.565, 1.368, 20.822], [-3.906, 1.303, 21.764], [-8.782, 3.953, 21.538]]}}], "notes_on_the_results": {"notes": ["in cell 1 one or more of the contact's atoms have at least four O neighbours, as in their oxide, which the mixed layer's thickness can miss; the barrier is that of this reacted interface", "at electron barriers under 0.37 eV the Fermi level is inside r²SCAN's own conduction band, whose electrons may hold the barrier up", "in its cell the two crystals have mixed, so the interface isn't abrupt: the barrier there is that of the mixed layer found, and not of the contact's own crystal and face, and the interface energy includes the heat of that reaction, as far as this thin cell and short search let it go", "the search could add or remove atoms at the chemical potentials given, as if from a reservoir, and the interface energy includes what that gained; had the two crystals been their only source, with pure elements left over, the same cells would give 0.45 J/m², or less if those elements reacted in turn", "the bulk lattices, and any relaxation that isn't's, with its printed forces, are from older builds, which hold a lanthanide's 4f shell in the core by other PAW files: pslibrary's, with an added f projector"]}, "run_times": ["structure search with the learned potential PET-MAD (135 atoms): 682 s on 16 vCPUs (AMD EPYC).", "r²SCAN relaxation in our DFT code (135 atoms): 455 s on 16 vCPUs (Intel Xeon).", "r²SCAN single point of a contact's cell in our DFT code (135 atoms): 91 s on 32 vCPUs (AMD EPYC).", "r²SCAN single point of the bulk semiconductor in our DFT code (4 atoms): 3 s on 16 vCPUs (AMD EPYC).", "r²SCAN single points of the bulk references in our DFT code, 5 runs (2 to 6 atoms): 4 to 15 s each on 8 vCPUs (AMD EPYC, Intel Xeon).", "r²SCAN single points of the bulk references in our DFT code (1 atoms): 4 s on 16 vCPUs (AMD EPYC)."]}